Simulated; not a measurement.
{"formula": "LiSrAlF6", "space_group": "P-31c", "property": "the elastic constants, and the bulk, shear and Young's moduli", "method": {"name": "small strains, starting from the crystal as relaxed in PBE", "program": "our DFT code", "run_in": "PBE", "as_run": ["Our DFT code strained the relaxed crystal, in PBE."], "in_general": "The cell is strained slightly along each independent direction, its atoms are relaxed, and the elastic constants are read from the stresses, in the ground state's own method and magnetic order. The moduli are Hill's means for a dense polycrystal at 0 K. They say how a perfect crystal gives at first, and nothing of when it yields or breaks. Our DFT code, VASP or ABINIT gives the forces and stresses, and our own scripts fit the constants to them. Outside our DFT code they also relax the atoms, and they correct VASP's stress for its cutoff."}, "notes": ["Our DFT code strained the relaxed crystal, in PBE."], "values": {"bulk_modulus_in_GPa": 58, "shear_modulus_in_GPa": 30, "Young's_modulus_in_GPa": 76}, "structure": {"cell": {"a": 5.158, "c": 10.353}, "sites": [["Li", "2c", "1/3", "2/3", 0.25], ["Sr", "2b", 0, 0, 0], ["Al", "2d", "2/3", "1/3", 0.25], ["F", "12i", 0.0315, 0.3861, 0.6487]], "relaxed_in": "PBE", "starting_structure": "a calculated one from the Materials Project"}, "notes_on_the_results": {"notes": ["Elastic constants in GPa (atoms relaxed under strains of about 1%, x along a and y in the plane of a and b): C₁₁ = 95.4, C₁₂ = 35.1, C₁₃ = 42.0, C₃₃ = 95.3, C₄₄ = 39.7, C₁₅ = 16.8.", "A polycrystal, by Hill's mean: bulk modulus 58.2 GPa, shear modulus 29.5 GPa, Young's modulus 75.8 GPa, Poisson's ratio 0.28."]}, "run_times": {"this_calculation": ["Our DFT code, PBE relaxation in a fixed cell for the elastic constants, 4 runs (18 atoms, 108 k-points): from 7 s (4 steps) to 23 s (5 steps) on 16 vCPUs, summing to 50 s.", "Our DFT code, PBE relaxation in a fixed cell for the elastic constants (18 atoms, 108 k-points, 2 steps): 13 s on 4 vCPUs (Intel Xeon).", "Together these used 14 vCPU-minutes."]}}